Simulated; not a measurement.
{"material": "amorphous Sr₀.₇P₀.₃O₀.₈₈N₀.₃₈ on GaN", "family": "amorphous insulators on GaN and silicon carbide", "design": {"channel": "GaN", "host": "Sr", "guest": "P", "share": 0.3, "nitrogen": 0.3}, "what": "one periodic stack of amorphous Sr₀.₇P₀.₃O₀.₈₈N₀.₃₈ and GaN(0001), with two interfaces", "formula": "Ga120Sr35H18N141O50P15", "method": "Quenched from the melt with the learned potential PET-MAD, and partly relaxed in r²SCAN with the channel's inner planes held. The barriers use this stack's line-up, HSE06 edges for the channel, and dielectric-dependent PBE0 edges for the vibrating glass. The channel is two mirrored halves, whose backs are capped with hydrogen and face each other across a gap.", "check_against_measurements": {"summary": "Barriers for holes were compared with 18 photoemission values from three groups, mostly of simple oxides on GaN. A change of insulator within one group's values was 0.63 eV off, against 1.03 eV for predicting no change, but among the metal oxides alone it was hardly better than predicting no change. Barriers for electrons failed the same check (1.6 eV off, no better than no change), and oxynitrides, the interface's own dipole and the other properties are unchecked.", "properties": {"barrier for holes": {"bar": "missed, with an error in a change of 0.63 eV, where 0.5 was allowed and predicting no change gives 1.03", "least_change_taken_as_resolved": "0.65 eV"}}, "failed": {"barrier for electrons": "an error in a change of 1.63 eV, against a bar of 0.50 and 1.60 for predicting no change"}}, "known_limit": "Against 12 measured cases on GaN and SiC, ten of this method's conduction edges were within about 0.8 eV, as often high as low. MgO's was about 3 eV too low, and that of an oxide of Al and Ti 1.5 eV too high. So a change in the barrier for electrons between insulators was no better than predicting none.", "caveats": ["By our own rule, a cell is partly crystallised if its cations' strongest Bragg peak is over half a perfect crystal's. Glassy ones have 0.15 to 0.4 of it, and some lie between.", "The hybrid's gaps of these glasses can miss those of real films by about 2 eV either way. Silica's is 9.9 eV against a measured 8.9 (Afanas'ev and Stesmans, 2000), and MgO's barriers on GaN are 2.3 eV for holes and 0.1 for electrons, against a measured 1.2 and 2.8 (Supardan and colleagues, 2019)."], "quench_ps": 13.8, "partly_crystallised": false, "strongest_bragg_peak_of_the_cations": 0.172, "barriers_ev": {"electrons": 0.819, "holes": 0.462}, "r2scan_gap_at_one_k_point_ev": 1.06, "largest_force_left_ev_angstrom": 0.202, "structure_from_learned_potential": {"lattice_angstrom": [[9.567, 5.524, 0.0], [-9.567, 5.524, 0.0], [0.0, 0.0, 50.466]], "sites_fractional": [["Ga", 0.9998, 0.4998, 0.558], ["Ga", 0.1608, 0.8332, 0.5554], ["Ga", 0.9997, 0.9995, 0.5544], ["Ga", 0.1657, 0.3319, 0.5587], ["Ga", 0.3332, 0.6723, 0.5556], ["Ga", 0.3326, 0.1689, 0.5591], ["Ga", 0.4959, 0.4979, 0.5541], ["Ga", 0.6599, 0.8329, 0.558], ["Ga", 0.4973, 0.9991, 0.5532], ["Ga", 0.6676, 0.336, 0.5584], ["Ga", 0.8301, 0.6641, 0.5561], ["Ga", 0.8316, 0.1671, 0.5494], ["N", 0.1652, 0.669, 0.5437], ["N", 0.3294, 0.0017, 0.5442], ["N", 0.1659, 0.1663, 0.5436], ["N", 0.3288, 0.5021, 0.5436], ["N", 0.4985, 0.8339, 0.5417], ["N", 0.5001, 0.3318, 0.5434], ["N", 0.6638, 0.668, 0.5439], ["N", 0.83, 0.9977, 0.5438], ["N", 0.6647, 0.1677, 0.5428], ["N", 0.8337, 0.4995, 0.5436], ["N", 0.9958, 0.8319, 0.542], ["N", 0.0012, 0.3323, 0.5436], ["Ga", 0.1665, 0.667, 0.5049], ["Ga", 0.3317, 0.0008, 0.5049], ["Ga", 0.1677, 0.1674, 0.5051], ["Ga", 0.3324, 0.5003, 0.5048], ["Ga", 0.4999, 0.8326, 0.5039], ["Ga", 0.5, 0.3323, 0.505], ["Ga", 0.6666, 0.667, 0.5049], ["Ga", 0.8326, 0.9977, 0.504], ["Ga", 0.6653, 0.1677, 0.5037], ["Ga", 0.8334, 0.4997, 0.5052], ["Ga", 0.9993, 0.8325, 0.504], ["Ga", 0.0028, 0.3355, 0.5044], ["N", 0.0, 0.5, 0.4918], ["N", 0.1667, 0.8333, 0.4918], ["N", 0.0, 0.0, 0.4918], ["N", 0.1667, 0.3333, 0.4918], ["N", 0.3333, 0.6667, 0.4918], ["N", 0.3333, 0.1667, 0.4918], ["N", 0.5, 0.5, 0.4918], ["N", 0.6667, 0.8333, 0.4918], ["N", 0.5, 0.0, 0.4918], ["N", 0.6667, 0.3333, 0.4918], ["N", 0.8333, 0.6667, 0.4918], ["N", 0.8333, 0.1667, 0.4918], ["Ga", 0.0, 0.5, 0.453], ["Ga", 0.1667, 0.8333, 0.453], ["Ga", 0.0, 0.0, 0.453], ["Ga", 0.1667, 0.3333, 0.453], ["Ga", 0.3333, 0.6667, 0.453], ["Ga", 0.3333, 0.1667, 0.453], ["Ga", 0.5, 0.5, 0.453], ["Ga", 0.6667, 0.8333, 0.453], ["Ga", 0.5, 0.0, 0.453], ["Ga", 0.6667, 0.3333, 0.453], ["Ga", 0.8333, 0.6667, 0.453], ["Ga", 0.8333, 0.1667, 0.453], ["N", 0.1667, 0.6667, 0.4404], ["N", 0.3333, 1.0, 0.4404], ["N", 0.1667, 0.1667, 0.4404], ["N", 0.3333, 0.5, 0.4404], ["N", 0.5, 0.8333, 0.4404], ["N", 0.5, 0.3333, 0.4404], ["N", 0.6667, 0.6667, 0.4404], ["N", 0.8333, 1.0, 0.4404], ["N", 0.6667, 0.1667, 0.4404], ["N", 0.8333, 0.5, 0.4404], ["N", 0.0, 0.8333, 0.4404], ["N", 1.0, 0.3333, 0.4404], ["Ga", 0.1667, 0.6667, 0.4016], ["Ga", 0.3333, 1.0, 0.4016], ["Ga", 0.1667, 0.1667, 0.4016], ["Ga", 0.3333, 0.5, 0.4016], ["Ga", 0.5, 0.8333, 0.4016], ["Ga", 0.5, 0.3333, 0.4016], ["Ga", 0.6667, 0.6667, 0.4016], ["Ga", 0.8333, 1.0, 0.4016], ["Ga", 0.6667, 0.1667, 0.4016], ["Ga", 0.8333, 0.5, 0.4016], ["Ga", 0.0, 0.8333, 0.4016], ["Ga", 1.0, 0.3333, 0.4016], ["N", 0.0, 0.5, 0.3889], ["N", 0.1667, 0.8333, 0.3889], ["N", 0.0, 0.0, 0.3889], ["N", 0.1667, 0.3333, 0.3889], ["N", 0.3333, 0.6667, 0.3889], ["N", 0.3333, 0.1667, 0.3889], ["N", 0.5, 0.5, 0.3889], ["N", 0.6667, 0.8333, 0.3889], ["N", 0.5, 0.0, 0.3889], ["N", 0.6667, 0.3333, 0.3889], ["N", 0.8333, 0.6667, 0.3889], ["N", 0.8333, 0.1667, 0.3889], ["Ga", 0.0, 0.5, 0.3501], ["Ga", 0.1667, 0.8333, 0.3501], ["Ga", 0.0, 0.0, 0.3501], ["Ga", 0.1667, 0.3333, 0.3501], ["Ga", 0.3333, 0.6667, 0.3501], ["Ga", 0.3333, 0.1667, 0.3501], ["Ga", 0.5, 0.5, 0.3501], ["Ga", 0.6667, 0.8333, 0.3501], ["Ga", 0.5, 0.0, 0.3501], ["Ga", 0.6667, 0.3333, 0.3501], ["Ga", 0.8333, 0.6667, 0.3501], ["Ga", 0.8333, 0.1667, 0.3501], ["N", 0.1667, 0.6667, 0.3374], ["N", 0.3333, 1.0, 0.3374], ["N", 0.1667, 0.1667, 0.3374], ["N", 0.3333, 0.5, 0.3374], ["N", 0.5, 0.8333, 0.3374], ["N", 0.5, 0.3333, 0.3374], ["N", 0.6667, 0.6667, 0.3374], ["N", 0.8333, 1.0, 0.3374], ["N", 0.6667, 0.1667, 0.3374], ["N", 0.8333, 0.5, 0.3374], ["N", 0.0, 0.8333, 0.3374], ["N", 1.0, 0.3333, 0.3374], ["H", 0.3333, 1.0, 0.3172], ["H", 0.1667, 0.1667, 0.3172], ["H", 0.3333, 0.5, 0.3172], ["H", 0.5, 0.8333, 0.3172], ["H", 0.6667, 0.6667, 0.3172], ["H", 0.6667, 0.1667, 0.3172], ["H", 0.8333, 0.5, 0.3172], ["H", 0.0, 0.8333, 0.3172], ["H", 1.0, 0.3333, 0.3172], ["Ga", 0.0253, 0.4988, 0.0003], ["Ga", 0.1719, 0.8323, 0.9961], ["Ga", 0.9891, 0.9956, 0.9973], ["Ga", 0.1687, 0.3486, 0.9993], ["Ga", 0.3165, 0.6431, 0.0009], ["Ga", 0.3417, 0.1742, 0.9965], ["Ga", 0.5138, 0.5218, 0.0017], ["Ga", 0.6504, 0.8062, 0.9982], ["Ga", 0.5042, 0.9904, 0.998], ["Ga", 0.6731, 0.3512, 0.9988], ["Ga", 0.8452, 0.668, 0.014], ["Ga", 0.829, 0.1721, 0.9983], ["N", 0.1691, 0.6751, 0.0141], ["N", 0.3374, 0.0021, 0.0096], ["N", 0.1646, 0.1684, 0.0083], ["N", 0.3395, 0.4953, 0.0155], ["N", 0.4909, 0.8195, 0.0121], ["N", 0.5031, 0.3431, 0.0119], ["N", 0.681, 0.6706, 0.0178], ["N", 0.8189, 0.9931, 0.0097], ["N", 0.6617, 0.1716, 0.0109], ["N", 0.8497, 0.5008, 0.0128], ["N", 0.01, 0.841, 0.0123], ["N", 0.9944, 0.3235, 0.0146], ["Ga", 0.1672, 0.6686, 0.0517], ["Ga", 0.3346, 0.0005, 0.0495], ["Ga", 0.1673, 0.1683, 0.0494], ["Ga", 0.3334, 0.4993, 0.0527], ["Ga", 0.4984, 0.8314, 0.0507], ["Ga", 0.4995, 0.3342, 0.0506], ["Ga", 0.6643, 0.6672, 0.0546], ["Ga", 0.8306, 0.9989, 0.0497], ["Ga", 0.6658, 0.1666, 0.0502], ["Ga", 0.8347, 0.4941, 0.0526], ["Ga", 0.0077, 0.8407, 0.0522], ["Ga", 0.9993, 0.3312, 0.0521], ["N", 0.0, 0.5, 0.0641], ["N", 0.1667, 0.8333, 0.0641], ["N", 0.0, 0.0, 0.0641], ["N", 0.1667, 0.3333, 0.0641], ["N", 0.3333, 0.6667, 0.0641], ["N", 0.3333, 0.1667, 0.0641], ["N", 0.5, 0.5, 0.0641], ["N", 0.6667, 0.8333, 0.0641], ["N", 0.5, 0.0, 0.0641], ["N", 0.6667, 0.3333, 0.0641], ["N", 0.8333, 0.6667, 0.0641], ["N", 0.8333, 0.1667, 0.0641], ["Ga", 0.0, 0.5, 0.1029], ["Ga", 0.1667, 0.8333, 0.1029], ["Ga", 0.0, 0.0, 0.1029], ["Ga", 0.1667, 0.3333, 0.1029], ["Ga", 0.3333, 0.6667, 0.1029], ["Ga", 0.3333, 0.1667, 0.1029], ["Ga", 0.5, 0.5, 0.1029], ["Ga", 0.6667, 0.8333, 0.1029], ["Ga", 0.5, 0.0, 0.1029], ["Ga", 0.6667, 0.3333, 0.1029], ["Ga", 0.8333, 0.6667, 0.1029], ["Ga", 0.8333, 0.1667, 0.1029], ["N", 0.1667, 0.6667, 0.1156], ["N", 0.3333, 1.0, 0.1156], ["N", 0.1667, 0.1667, 0.1156], ["N", 0.3333, 0.5, 0.1156], ["N", 0.5, 0.8333, 0.1156], ["N", 0.5, 0.3333, 0.1156], ["N", 0.6667, 0.6667, 0.1156], ["N", 0.8333, 1.0, 0.1156], ["N", 0.6667, 0.1667, 0.1156], ["N", 0.8333, 0.5, 0.1156], ["N", 0.0, 0.8333, 0.1156], ["N", 1.0, 0.3333, 0.1156], ["Ga", 0.1667, 0.6667, 0.1544], ["Ga", 0.3333, 1.0, 0.1544], ["Ga", 0.1667, 0.1667, 0.1544], ["Ga", 0.3333, 0.5, 0.1544], ["Ga", 0.5, 0.8333, 0.1544], ["Ga", 0.5, 0.3333, 0.1544], ["Ga", 0.6667, 0.6667, 0.1544], ["Ga", 0.8333, 1.0, 0.1544], ["Ga", 0.6667, 0.1667, 0.1544], ["Ga", 0.8333, 0.5, 0.1544], ["Ga", 0.0, 0.8333, 0.1544], ["Ga", 1.0, 0.3333, 0.1544], ["N", 0.0, 0.5, 0.1671], ["N", 0.1667, 0.8333, 0.1671], ["N", 0.0, 0.0, 0.1671], ["N", 0.1667, 0.3333, 0.1671], ["N", 0.3333, 0.6667, 0.1671], ["N", 0.3333, 0.1667, 0.1671], ["N", 0.5, 0.5, 0.1671], ["N", 0.6667, 0.8333, 0.1671], ["N", 0.5, 0.0, 0.1671], ["N", 0.6667, 0.3333, 0.1671], ["N", 0.8333, 0.6667, 0.1671], ["N", 0.8333, 0.1667, 0.1671], ["Ga", 0.0, 0.5, 0.2059], ["Ga", 0.1667, 0.8333, 0.2059], ["Ga", 0.0, 0.0, 0.2059], ["Ga", 0.1667, 0.3333, 0.2059], ["Ga", 0.3333, 0.6667, 0.2059], ["Ga", 0.3333, 0.1667, 0.2059], ["Ga", 0.5, 0.5, 0.2059], ["Ga", 0.6667, 0.8333, 0.2059], ["Ga", 0.5, 0.0, 0.2059], ["Ga", 0.6667, 0.3333, 0.2059], ["Ga", 0.8333, 0.6667, 0.2059], ["Ga", 0.8333, 0.1667, 0.2059], ["N", 0.1667, 0.6667, 0.2185], ["N", 0.3333, 1.0, 0.2185], ["N", 0.1667, 0.1667, 0.2185], ["N", 0.3333, 0.5, 0.2185], ["N", 0.5, 0.8333, 0.2185], ["N", 0.5, 0.3333, 0.2185], ["N", 0.6667, 0.6667, 0.2185], ["N", 0.8333, 1.0, 0.2185], ["N", 0.6667, 0.1667, 0.2185], ["N", 0.8333, 0.5, 0.2185], ["N", 0.0, 0.8333, 0.2185], ["N", 1.0, 0.3333, 0.2185], ["H", 0.3333, 1.0, 0.2388], ["H", 0.1667, 0.1667, 0.2388], ["H", 0.3333, 0.5, 0.2388], ["H", 0.5, 0.8333, 0.2388], ["H", 0.6667, 0.6667, 0.2388], ["H", 0.6667, 0.1667, 0.2388], ["H", 0.8333, 0.5, 0.2388], ["H", 0.0, 0.8333, 0.2388], ["H", 1.0, 0.3333, 0.2388], ["Sr", 0.8664, 0.4908, 0.6227], ["P", 0.1307, 0.7422, 0.9308], ["O", 0.0551, 0.9847, 0.7632], ["N", 0.2611, 0.7913, 0.8229], ["N", 0.1948, 0.3268, 0.5953], ["O", 0.7582, 0.1179, 0.7949], ["Sr", 0.6981, 0.9566, 0.8679], ["O", 0.5472, 0.9696, 0.963], ["N", 0.4629, 0.5539, 0.9011], ["O", 0.7714, 0.9327, 0.8215], ["O", 0.2177, 0.6667, 0.7389], ["N", 0.5652, 0.6506, 0.9707], ["Sr", 0.2837, 0.598, 0.8799], ["Sr", 0.0135, 0.3985, 0.9349], ["Sr", 0.8926, 0.6195, 0.8847], ["N", 0.2096, 0.1529, 0.8875], ["O", 0.0257, 0.1875, 0.9142], ["Sr", 0.2519, 0.4959, 0.7977], ["P", 0.3421, 0.3389, 0.6035], ["P", 0.6751, 0.9627, 0.803], ["O", 0.2298, 0.6866, 0.9215], ["Sr", 0.4629, 0.1017, 0.6995], ["N", 0.0251, 0.0392, 0.6818], ["Sr", 0.6289, 0.6568, 0.8169], ["O", 0.4544, 0.023, 0.7479], ["O", 0.7786, 0.3685, 0.8966], ["Sr", 0.1212, 0.115, 0.6329], ["Sr", 0.0854, 0.1795, 0.7281], ["P", 0.6579, 0.3873, 0.6764], ["N", 0.4822, 0.8831, 0.6342], ["Sr", 0.6382, 0.6559, 0.6211], ["O", 0.0606, 0.5262, 0.8192], ["P", 0.21, 0.5185, 0.7412], ["Sr", 0.1597, 0.0462, 0.9355], ["O", 0.1328, 0.842, 0.908], ["O", 0.9612, 0.0943, 0.8673], ["O", 0.147, 0.2344, 0.8115], ["Sr", 0.1871, 0.6586, 0.6896], ["O", 0.6313, 0.8593, 0.7799], ["Sr", 0.4964, 0.8316, 0.7367], ["O", 0.9807, 0.6074, 0.9284], ["N", 0.8448, 0.6857, 0.5934], ["N", 0.2951, 0.1121, 0.8218], ["N", 0.4173, 0.4026, 0.8167], ["P", 0.9775, 0.8266, 0.6018], ["O", 0.7714, 0.6678, 0.7816], ["O", 0.4145, 0.6757, 0.831], ["O", 0.3568, 0.7228, 0.593], ["N", 0.1726, 0.4978, 0.9748], ["O", 0.2614, 0.0543, 0.6633], ["P", 0.0891, 0.1907, 0.8858], ["P", 0.682, 0.2252, 0.8838], ["O", 0.6732, 0.1093, 0.903], ["P", 0.6231, 0.665, 0.8978], ["O", 0.4249, 0.85, 0.8636], ["O", 0.6669, 0.6819, 0.7198], ["P", 0.108, 0.6712, 0.8327], ["Sr", 0.2002, 0.907, 0.7425], ["Sr", 0.603, 0.1887, 0.9443], ["O", 0.4727, 0.4767, 0.5911], ["Sr", 0.9053, 0.5577, 0.7832], ["Sr", 0.2058, 0.5227, 0.6222], ["Sr", 0.5231, 0.1652, 0.6219], ["O", 0.4948, 0.9841, 0.5901], ["Sr", 0.8158, 0.2406, 0.7514], ["O", 0.0279, 0.4935, 0.5924], ["Sr", 0.8411, 0.6809, 0.9555], ["N", 0.4806, 0.8843, 0.6872], ["P", 0.4098, 0.8144, 0.8333], ["P", 0.501, 0.806, 0.6619], ["O", 0.6861, 0.4156, 0.9643], ["Sr", 0.8035, 0.0192, 0.9386], ["Sr", 0.4816, 0.5456, 0.6878], ["O", 0.3697, 0.6492, 0.6604], ["O", 0.9867, 0.9666, 0.5916], ["Sr", 0.5976, 0.4857, 0.7489], ["N", 0.6305, 0.8417, 0.5944], ["O", 0.0011, 0.7175, 0.8254], ["O", 0.6583, 0.8146, 0.908], ["O", 0.3571, 0.5597, 0.7546], ["N", 0.3441, 0.1971, 0.5966], ["N", 0.5814, 0.3761, 0.7029], ["N", 0.1493, 0.8147, 0.9586], ["Sr", 0.4477, 0.7451, 0.9424], ["O", 0.7395, 0.2079, 0.8572], ["O", 0.8209, 0.0641, 0.7269], ["Sr", 0.8497, 0.7652, 0.6808], ["O", 0.0778, 0.6015, 0.6487], ["O", 0.3606, 0.3696, 0.6339], ["O", 0.1415, 0.3441, 0.874], ["O", 0.8426, 0.2198, 0.9625], ["O", 0.6842, 0.3265, 0.5935], ["O", 0.7163, 0.6215, 0.9144], ["Sr", 0.7733, 0.0416, 0.6814], ["Sr", 0.5164, 0.1402, 0.7902], ["N", 0.0789, 0.4071, 0.7577], ["N", 0.106, 0.8459, 0.6951], ["Sr", 0.2145, 0.8375, 0.6382], ["O", 0.3705, 0.194, 0.9599], ["O", 0.2452, 0.1029, 0.7116], ["N", 0.6408, 0.7942, 0.6623], ["O", 0.1224, 0.8395, 0.5927], ["O", 0.103, 0.6474, 0.8628], ["O", 0.9878, 0.8433, 0.6323], ["Sr", 0.9535, 0.2601, 0.835], ["P", 0.1491, 0.0044, 0.6876], ["O", 0.9469, 0.9472, 0.9618], ["Sr", 0.2905, 0.9871, 0.8686], ["Sr", 0.4953, 0.4382, 0.9435], ["Sr", 0.8137, 0.8571, 0.7498], ["O", 0.6989, 0.5228, 0.6596], ["O", 0.2211, 0.4695, 0.7125], ["Sr", 0.0248, 0.9548, 0.8082], ["Sr", 0.4219, 0.3544, 0.8703], ["P", 0.2939, 0.2491, 0.816], ["N", 0.539, 0.9443, 0.8187], ["P", 0.5018, 0.8563, 0.6033], ["N", 0.683, 0.2736, 0.6638], ["O", 0.7018, 0.3568, 0.7715], ["O", 0.5318, 0.2051, 0.8812], ["O", 0.6817, 0.6831, 0.8685]]}, "structure_after_r2scan": {"lattice_angstrom": [[9.567, 5.524, 0.0], [-9.567, 5.524, 0.0], [0.0, 0.0, 50.466]], "sites_fractional": [["Ga", 0.0015, 0.4987, 0.5579], ["Ga", 0.1624, 0.8323, 0.5556], ["Ga", 0.0009, 0.9982, 0.5544], ["Ga", 0.1669, 0.3309, 0.5589], ["Ga", 0.3336, 0.6697, 0.5549], ["Ga", 0.3336, 0.1686, 0.559], ["Ga", 0.4965, 0.4967, 0.5538], ["Ga", 0.6604, 0.8325, 0.5581], ["Ga", 0.4975, 0.997, 0.5542], ["Ga", 0.6675, 0.334, 0.5583], ["Ga", 0.8318, 0.6633, 0.5559], ["Ga", 0.8326, 0.1667, 0.5498], ["N", 0.1663, 0.6686, 0.5435], ["N", 0.3308, 0.0008, 0.5444], ["N", 0.1665, 0.1652, 0.5435], ["N", 0.3296, 0.5005, 0.5433], ["N", 0.4994, 0.8335, 0.5417], ["N", 0.501, 0.3312, 0.5431], ["N", 0.6648, 0.6675, 0.544], ["N", 0.8311, 0.9969, 0.5439], ["N", 0.6645, 0.1651, 0.5431], ["N", 0.8344, 0.4979, 0.5436], ["N", 0.9979, 0.8314, 0.542], ["N", 0.0023, 0.3311, 0.5435], ["Ga", 0.1664, 0.6671, 0.5049], ["Ga", 0.3321, 0.0008, 0.5052], ["Ga", 0.1678, 0.1674, 0.5052], ["Ga", 0.3323, 0.4999, 0.5047], ["Ga", 0.5001, 0.833, 0.504], ["Ga", 0.5002, 0.3323, 0.505], ["Ga", 0.6667, 0.667, 0.505], ["Ga", 0.8327, 0.9978, 0.5043], ["Ga", 0.665, 0.1673, 0.504], ["Ga", 0.8335, 0.4995, 0.5053], ["Ga", 0.9997, 0.8325, 0.5041], ["Ga", 0.0029, 0.3352, 0.5045], ["N", 0.0, 0.5, 0.4918], ["N", 0.1667, 0.8333, 0.4918], ["N", 0.0, 0.0, 0.4918], ["N", 0.1667, 0.3333, 0.4918], ["N", 0.3333, 0.6667, 0.4918], ["N", 0.3333, 0.1667, 0.4918], ["N", 0.5, 0.5, 0.4918], ["N", 0.6667, 0.8333, 0.4918], ["N", 0.5, 0.0, 0.4918], ["N", 0.6667, 0.3333, 0.4918], ["N", 0.8333, 0.6667, 0.4918], ["N", 0.8333, 0.1667, 0.4918], ["Ga", 0.0, 0.5, 0.453], ["Ga", 0.1667, 0.8333, 0.453], ["Ga", 0.0, 0.0, 0.453], ["Ga", 0.1667, 0.3333, 0.453], ["Ga", 0.3333, 0.6667, 0.453], ["Ga", 0.3333, 0.1667, 0.453], ["Ga", 0.5, 0.5, 0.453], ["Ga", 0.6667, 0.8333, 0.453], ["Ga", 0.5, 0.0, 0.453], ["Ga", 0.6667, 0.3333, 0.453], ["Ga", 0.8333, 0.6667, 0.453], ["Ga", 0.8333, 0.1667, 0.453], ["N", 0.1667, 0.6667, 0.4404], ["N", 0.3333, 1.0, 0.4404], ["N", 0.1667, 0.1667, 0.4404], ["N", 0.3333, 0.5, 0.4404], ["N", 0.5, 0.8333, 0.4404], ["N", 0.5, 0.3333, 0.4404], ["N", 0.6667, 0.6667, 0.4404], ["N", 0.8333, 1.0, 0.4404], ["N", 0.6667, 0.1667, 0.4404], ["N", 0.8333, 0.5, 0.4404], ["N", 0.0, 0.8333, 0.4404], ["N", 1.0, 0.3333, 0.4404], ["Ga", 0.1667, 0.6667, 0.4016], ["Ga", 0.3333, 1.0, 0.4016], ["Ga", 0.1667, 0.1667, 0.4016], ["Ga", 0.3333, 0.5, 0.4016], ["Ga", 0.5, 0.8333, 0.4016], ["Ga", 0.5, 0.3333, 0.4016], ["Ga", 0.6667, 0.6667, 0.4016], ["Ga", 0.8333, 1.0, 0.4016], ["Ga", 0.6667, 0.1667, 0.4016], ["Ga", 0.8333, 0.5, 0.4016], ["Ga", 0.0, 0.8333, 0.4016], ["Ga", 1.0, 0.3333, 0.4016], ["N", 0.0, 0.5, 0.3889], ["N", 0.1667, 0.8333, 0.3889], ["N", 0.0, 0.0, 0.3889], ["N", 0.1667, 0.3333, 0.3889], ["N", 0.3333, 0.6667, 0.3889], ["N", 0.3333, 0.1667, 0.3889], ["N", 0.5, 0.5, 0.3889], ["N", 0.6667, 0.8333, 0.3889], ["N", 0.5, 0.0, 0.3889], ["N", 0.6667, 0.3333, 0.3889], ["N", 0.8333, 0.6667, 0.3889], ["N", 0.8333, 0.1667, 0.3889], ["Ga", 0.0, 0.5, 0.3501], ["Ga", 0.1667, 0.8333, 0.3501], ["Ga", 0.0, 0.0, 0.3501], ["Ga", 0.1667, 0.3333, 0.3501], ["Ga", 0.3333, 0.6667, 0.3501], ["Ga", 0.3333, 0.1667, 0.3501], ["Ga", 0.5, 0.5, 0.3501], ["Ga", 0.6667, 0.8333, 0.3501], ["Ga", 0.5, 0.0, 0.3501], ["Ga", 0.6667, 0.3333, 0.3501], ["Ga", 0.8333, 0.6667, 0.3501], ["Ga", 0.8333, 0.1667, 0.3501], ["N", 0.1667, 0.6667, 0.3374], ["N", 0.3333, 1.0, 0.3374], ["N", 0.1667, 0.1667, 0.3374], ["N", 0.3333, 0.5, 0.3374], ["N", 0.5, 0.8333, 0.3374], ["N", 0.5, 0.3333, 0.3374], ["N", 0.6667, 0.6667, 0.3374], ["N", 0.8333, 1.0, 0.3374], ["N", 0.6667, 0.1667, 0.3374], ["N", 0.8333, 0.5, 0.3374], ["N", 0.0, 0.8333, 0.3374], ["N", 1.0, 0.3333, 0.3374], ["H", 0.3333, 1.0, 0.3172], ["H", 0.1667, 0.1667, 0.3172], ["H", 0.3333, 0.5, 0.3172], ["H", 0.5, 0.8333, 0.3172], ["H", 0.6667, 0.6667, 0.3172], ["H", 0.6667, 0.1667, 0.3172], ["H", 0.8333, 0.5, 0.3172], ["H", 0.0, 0.8333, 0.3172], ["H", 1.0, 0.3333, 0.3172], ["Ga", 0.0246, 0.4995, 0.9998], ["Ga", 0.1719, 0.8343, 0.9965], ["Ga", 0.9872, 0.9961, 0.9974], ["Ga", 0.1677, 0.3499, 0.9992], ["Ga", 0.315, 0.6435, 0.0006], ["Ga", 0.3402, 0.1746, 0.9967], ["Ga", 0.5129, 0.5225, 0.0016], ["Ga", 0.6488, 0.8072, 0.9982], ["Ga", 0.5032, 0.9913, 0.9979], ["Ga", 0.6713, 0.3508, 0.9985], ["Ga", 0.8459, 0.6686, 0.0141], ["Ga", 0.8284, 0.1738, 0.9982], ["N", 0.1679, 0.675, 0.0141], ["N", 0.3375, 0.0035, 0.01], ["N", 0.1632, 0.1691, 0.0084], ["N", 0.3386, 0.4963, 0.0155], ["N", 0.4895, 0.82, 0.012], ["N", 0.5021, 0.3439, 0.0119], ["N", 0.6812, 0.6714, 0.0174], ["N", 0.8179, 0.9943, 0.0099], ["N", 0.6608, 0.1723, 0.0109], ["N", 0.8486, 0.5009, 0.0125], ["N", 0.0096, 0.8422, 0.0125], ["N", 0.9945, 0.3252, 0.0145], ["Ga", 0.1671, 0.6685, 0.0517], ["Ga", 0.3349, 0.0008, 0.0495], ["Ga", 0.167, 0.1686, 0.0493], ["Ga", 0.3333, 0.4993, 0.0526], ["Ga", 0.4979, 0.8314, 0.0507], ["Ga", 0.4993, 0.3343, 0.0506], ["Ga", 0.6645, 0.6673, 0.0544], ["Ga", 0.8301, 0.9992, 0.0496], ["Ga", 0.6655, 0.1666, 0.0501], ["Ga", 0.8348, 0.4937, 0.0524], ["Ga", 0.0079, 0.8411, 0.0522], ["Ga", 0.9992, 0.3314, 0.052], ["N", 0.0, 0.5, 0.0641], ["N", 0.1667, 0.8333, 0.0641], ["N", 0.0, 0.0, 0.0641], ["N", 0.1667, 0.3333, 0.0641], ["N", 0.3333, 0.6667, 0.0641], ["N", 0.3333, 0.1667, 0.0641], ["N", 0.5, 0.5, 0.0641], ["N", 0.6667, 0.8333, 0.0641], ["N", 0.5, 0.0, 0.0641], ["N", 0.6667, 0.3333, 0.0641], ["N", 0.8333, 0.6667, 0.0641], ["N", 0.8333, 0.1667, 0.0641], ["Ga", 0.0, 0.5, 0.1029], ["Ga", 0.1667, 0.8333, 0.1029], ["Ga", 0.0, 0.0, 0.1029], ["Ga", 0.1667, 0.3333, 0.1029], ["Ga", 0.3333, 0.6667, 0.1029], ["Ga", 0.3333, 0.1667, 0.1029], ["Ga", 0.5, 0.5, 0.1029], ["Ga", 0.6667, 0.8333, 0.1029], ["Ga", 0.5, 0.0, 0.1029], ["Ga", 0.6667, 0.3333, 0.1029], ["Ga", 0.8333, 0.6667, 0.1029], ["Ga", 0.8333, 0.1667, 0.1029], ["N", 0.1667, 0.6667, 0.1156], ["N", 0.3333, 1.0, 0.1156], ["N", 0.1667, 0.1667, 0.1156], ["N", 0.3333, 0.5, 0.1156], ["N", 0.5, 0.8333, 0.1156], ["N", 0.5, 0.3333, 0.1156], ["N", 0.6667, 0.6667, 0.1156], ["N", 0.8333, 1.0, 0.1156], ["N", 0.6667, 0.1667, 0.1156], ["N", 0.8333, 0.5, 0.1156], ["N", 0.0, 0.8333, 0.1156], ["N", 1.0, 0.3333, 0.1156], ["Ga", 0.1667, 0.6667, 0.1544], ["Ga", 0.3333, 1.0, 0.1544], ["Ga", 0.1667, 0.1667, 0.1544], ["Ga", 0.3333, 0.5, 0.1544], ["Ga", 0.5, 0.8333, 0.1544], ["Ga", 0.5, 0.3333, 0.1544], ["Ga", 0.6667, 0.6667, 0.1544], ["Ga", 0.8333, 1.0, 0.1544], ["Ga", 0.6667, 0.1667, 0.1544], ["Ga", 0.8333, 0.5, 0.1544], ["Ga", 0.0, 0.8333, 0.1544], ["Ga", 1.0, 0.3333, 0.1544], ["N", 0.0, 0.5, 0.1671], ["N", 0.1667, 0.8333, 0.1671], ["N", 0.0, 0.0, 0.1671], ["N", 0.1667, 0.3333, 0.1671], ["N", 0.3333, 0.6667, 0.1671], ["N", 0.3333, 0.1667, 0.1671], ["N", 0.5, 0.5, 0.1671], ["N", 0.6667, 0.8333, 0.1671], ["N", 0.5, 0.0, 0.1671], ["N", 0.6667, 0.3333, 0.1671], ["N", 0.8333, 0.6667, 0.1671], ["N", 0.8333, 0.1667, 0.1671], ["Ga", 0.0, 0.5, 0.2059], ["Ga", 0.1667, 0.8333, 0.2059], ["Ga", 0.0, 0.0, 0.2059], ["Ga", 0.1667, 0.3333, 0.2059], ["Ga", 0.3333, 0.6667, 0.2059], ["Ga", 0.3333, 0.1667, 0.2059], ["Ga", 0.5, 0.5, 0.2059], ["Ga", 0.6667, 0.8333, 0.2059], ["Ga", 0.5, 0.0, 0.2059], ["Ga", 0.6667, 0.3333, 0.2059], ["Ga", 0.8333, 0.6667, 0.2059], ["Ga", 0.8333, 0.1667, 0.2059], ["N", 0.1667, 0.6667, 0.2185], ["N", 0.3333, 1.0, 0.2185], ["N", 0.1667, 0.1667, 0.2185], ["N", 0.3333, 0.5, 0.2185], ["N", 0.5, 0.8333, 0.2185], ["N", 0.5, 0.3333, 0.2185], ["N", 0.6667, 0.6667, 0.2185], ["N", 0.8333, 1.0, 0.2185], ["N", 0.6667, 0.1667, 0.2185], ["N", 0.8333, 0.5, 0.2185], ["N", 0.0, 0.8333, 0.2185], ["N", 1.0, 0.3333, 0.2185], ["H", 0.3333, 1.0, 0.2388], ["H", 0.1667, 0.1667, 0.2388], ["H", 0.3333, 0.5, 0.2388], ["H", 0.5, 0.8333, 0.2388], ["H", 0.6667, 0.6667, 0.2388], ["H", 0.6667, 0.1667, 0.2388], ["H", 0.8333, 0.5, 0.2388], ["H", 0.0, 0.8333, 0.2388], ["H", 1.0, 0.3333, 0.2388], ["Sr", 0.8667, 0.4824, 0.6223], ["P", 0.126, 0.7473, 0.9317], ["O", 0.0446, 0.9815, 0.7611], ["N", 0.2656, 0.7864, 0.8203], ["N", 0.198, 0.3282, 0.5954], ["O", 0.7595, 0.1082, 0.7927], ["Sr", 0.6929, 0.9584, 0.8671], ["O", 0.5434, 0.9701, 0.9628], ["N", 0.4542, 0.5614, 0.9016], ["O", 0.7696, 0.9271, 0.821], ["O", 0.1878, 0.6631, 0.7397], ["N", 0.5625, 0.6521, 0.9707], ["Sr", 0.2726, 0.6012, 0.8787], ["Sr", 0.007, 0.401, 0.9337], ["Sr", 0.8908, 0.6272, 0.886], ["N", 0.2089, 0.159, 0.8871], ["O", 0.0289, 0.1924, 0.9153], ["Sr", 0.2498, 0.505, 0.8007], ["P", 0.3448, 0.3385, 0.6033], ["P", 0.6735, 0.9565, 0.8022], ["O", 0.2218, 0.6908, 0.9209], ["Sr", 0.4599, 0.0881, 0.7003], ["N", 0.0281, 0.0362, 0.6808], ["Sr", 0.6296, 0.6519, 0.8171], ["O", 0.4381, 0.005, 0.7476], ["O", 0.8174, 0.3811, 0.8946], ["Sr", 0.1194, 0.1147, 0.6325], ["Sr", 0.0754, 0.1662, 0.7267], ["P", 0.6715, 0.3725, 0.6764], ["N", 0.4669, 0.8573, 0.6347], ["Sr", 0.6441, 0.6552, 0.6199], ["O", 0.0603, 0.5286, 0.8275], ["P", 0.1607, 0.5098, 0.746], ["Sr", 0.1555, 0.0519, 0.9356], ["O", 0.1206, 0.8454, 0.9095], ["O", 0.956, 0.098, 0.8687], ["O", 0.1428, 0.234, 0.8116], ["Sr", 0.1738, 0.6369, 0.6904], ["O", 0.6213, 0.8458, 0.7801], ["Sr", 0.4701, 0.8113, 0.7379], ["O", 0.9754, 0.6136, 0.9306], ["N", 0.8491, 0.6832, 0.5931], ["N", 0.2881, 0.1081, 0.8218], ["N", 0.4103, 0.4016, 0.8197], ["P", 0.9813, 0.824, 0.6017], ["O", 0.7642, 0.6558, 0.7809], ["O", 0.4245, 0.6838, 0.8331], ["O", 0.358, 0.7133, 0.5918], ["N", 0.1732, 0.4995, 0.9742], ["O", 0.2688, 0.0628, 0.6624], ["P", 0.0871, 0.196, 0.8863], ["P", 0.6991, 0.2386, 0.8847], ["O", 0.6897, 0.1218, 0.9036], ["P", 0.6162, 0.6657, 0.8979], ["O", 0.4216, 0.8602, 0.8631], ["O", 0.6754, 0.6675, 0.718], ["P", 0.1136, 0.6865, 0.8334], ["Sr", 0.1841, 0.8941, 0.7417], ["Sr", 0.5933, 0.1861, 0.9436], ["O", 0.4748, 0.4761, 0.5906], ["Sr", 0.8962, 0.5368, 0.787], ["Sr", 0.2106, 0.5238, 0.6227], ["Sr", 0.5189, 0.1605, 0.6225], ["O", 0.4893, 0.9751, 0.5913], ["Sr", 0.8113, 0.2387, 0.7501], ["O", 0.0306, 0.4903, 0.5922], ["Sr", 0.8286, 0.6826, 0.956], ["N", 0.4809, 0.8737, 0.6878], ["P", 0.4132, 0.8192, 0.8332], ["P", 0.4954, 0.7887, 0.6631], ["O", 0.6796, 0.413, 0.964], ["Sr", 0.8018, 0.0239, 0.9379], ["Sr", 0.5039, 0.5332, 0.6844], ["O", 0.3652, 0.6308, 0.6641], ["O", 0.9901, 0.9639, 0.5915], ["Sr", 0.6075, 0.4743, 0.7481], ["N", 0.632, 0.8412, 0.5947], ["O", 0.0072, 0.7258, 0.8226], ["O", 0.6587, 0.818, 0.9074], ["O", 0.3141, 0.5428, 0.7546], ["N", 0.3465, 0.1969, 0.5962], ["N", 0.599, 0.3603, 0.7035], ["N", 0.1589, 0.8251, 0.9592], ["Sr", 0.4403, 0.7433, 0.942], ["O", 0.7301, 0.2064, 0.8567], ["O", 0.8188, 0.0578, 0.7262], ["Sr", 0.8584, 0.763, 0.6799], ["O", 0.0741, 0.5936, 0.6489], ["O", 0.3667, 0.3702, 0.6337], ["O", 0.1351, 0.3477, 0.8745], ["O", 0.8407, 0.2221, 0.9627], ["O", 0.6806, 0.3199, 0.5934], ["O", 0.7049, 0.6174, 0.9149], ["Sr", 0.7659, 0.0332, 0.6807], ["Sr", 0.5025, 0.1245, 0.7898], ["N", 0.0458, 0.4321, 0.7682], ["N", 0.117, 0.8464, 0.6924], ["Sr", 0.2107, 0.8336, 0.6409], ["O", 0.3665, 0.1969, 0.9603], ["O", 0.2457, 0.1001, 0.7111], ["N", 0.6372, 0.7797, 0.6617], ["O", 0.1262, 0.8371, 0.593], ["O", 0.1188, 0.7042, 0.8638], ["O", 0.9888, 0.8402, 0.6321], ["Sr", 0.9494, 0.259, 0.8344], ["P", 0.1553, 0.0059, 0.6864], ["O", 0.9417, 0.9474, 0.9621], ["Sr", 0.2736, 0.9816, 0.8685], ["Sr", 0.4868, 0.4376, 0.9431], ["Sr", 0.801, 0.8465, 0.7492], ["O", 0.7052, 0.5079, 0.66], ["O", 0.1268, 0.428, 0.7191], ["Sr", 0.0199, 0.9553, 0.8062], ["Sr", 0.4266, 0.3618, 0.8711], ["P", 0.2879, 0.2474, 0.8176], ["N", 0.5428, 0.9471, 0.8186], ["P", 0.4971, 0.8458, 0.6038], ["N", 0.6964, 0.2609, 0.6625], ["O", 0.6877, 0.3391, 0.7723], ["O", 0.5565, 0.2356, 0.8866], ["O", 0.6755, 0.6757, 0.869]]}, "definitions": "The barrier for holes is the channel's valence edge less the insulator's, and that for electrons is the insulator's conduction edge less the channel's. By our own rule, the glass's valence edge passes over one filled level for every 20 anions, which in oxides usually puts it 0.2 to 0.7 eV under the highest, and with nitrogen can put it further. Its conduction edge passes over up to as many empty levels that are spread over fewer than ten atoms.", "run_times": ["r²SCAN and HSE06 on the channel's crystal (4 atoms): 11 s on 16 vCPUs (Intel Xeon).", "melt, quench and vibrations of the glass with PET-MAD, 6 runs (106 atoms): 1,829 to 1,896 s each on 4 vCPUs (AMD EPYC).", "r²SCAN relaxation of the glass in the DFT code, 6 runs (106 atoms): 182 to 665 s each on 16 vCPUs (AMD EPYC, Intel Xeon).", "levels of the glass in the DFT code, once with HSE06 and twice with dielectric-dependent PBE0, 6 runs (106 atoms): 211 to 409 s each on 16 vCPUs (AMD EPYC, Intel Xeon).", "melt and quench of the insulator on the channel with PET-MAD, 10 runs (289 atoms): 695 to 4,413 s each on 16 vCPUs (AMD EPYC, Intel Xeon).", "r²SCAN relaxation of the stack in the DFT code, 10 runs (379 atoms): 596 to 2,783 s each on 16 vCPUs (AMD EPYC, Intel Xeon)."]}